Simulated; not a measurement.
{"formula": "La2Rh3AgSn4", "space_group": "P-4m2", "property": "relaxed structure and formation energy", "method": {"name": "r²SCAN", "program": "dft", "known_error": "On alloys and other crystals with few anions or none in our tests, it missed measured formation enthalpies by 0.05 eV per atom and volumes by 1.5% on average. Its competing phases and elements may have used any of our builds. Put on one zero, their energies agreed within 0.13 meV per atom in nine of ten, but about one magnetic run in fifty ended in another state."}, "notes": ["A learned potential took the relaxation's first steps, and DFT finished it. No distortion of lower symmetry was looked for, except any that an order of spins or orbitals brings, so the crystal may be unstable against one.", "The values with spin–orbit coupling rest on a further run, with no atom moved. All the others leave it out.", "The hull is built from a list of measured and predicted phases of these elements, in the same method. Most of those were relaxed by a learned potential and then loosely by DFT, which in a few left the potential's cell as it was.", "In our tests the cohesive energies of 22 transition metals missed by 0.4 eV per atom on average, and a compound carries its elements' errors in proportion.", "The states at the Fermi level are averaged over about 0.1 eV.", "A label such as Rh1 counts that element's sites, in the structure's order.", "The formation energy is relative to double hcp La, fcc Rh, fcc Ag and grey Sn.", "Our list of phases has no other structure of this formula, so none was compared.", "r²SCAN puts grey tin, the reference for Sn, about 0.1 eV per atom too far below white tin, the metal (against the real difference in Mehl et al., arXiv:2010.07168). So a metal's formation energy can be about 0.1 eV too high for each Sn atom, as our fit to measured intermetallics also finds, with a wide scatter. That changes its energy above the hull only where elemental Sn is a competing phase."], "structure": {"cell": {"a": 4.595, "c": 10.652}, "sites": [["La", "2g", 0, 0.5, 0.2521], ["Rh", "1a", 0, 0, 0], ["Rh", "2g", 0, 0.5, 0.6245], ["Ag", "1b", 0.5, 0.5, 0], ["Sn", "1c", 0.5, 0.5, 0.5], ["Sn", "1d", 0, 0, 0.5], ["Sn", "2g", 0, 0.5, 0.8661]], "relaxed_in": "r²SCAN", "before_relaxation": {"source": "a calculated one from the Alexandria database", "space_group": "P-4m2", "cell": {"a": 4.601, "c": 10.792}, "sites": [["La", "2g", 0, 0.5, 0.2546], ["Rh", "1a", 0, 0, 0], ["Rh", "2g", 0, 0.5, 0.6262], ["Ag", "1b", 0.5, 0.5, 0], ["Sn", "1c", 0.5, 0.5, 0.5], ["Sn", "1d", 0, 0, 0.5], ["Sn", "2g", 0, 0.5, 0.8661]]}}, "values": {"formation_energy_eV_per_atom": -0.709, "energy_above_hull_meV_per_atom": 39, "cohesive_energy_eV_per_atom": 4.72, "band_gap_eV": 0.0, "states_at_fermi_level_per_eV_per_atom": 0.67, "unenhanced_sommerfeld_coefficient_mJ_per_K2_per_mol_of_atoms": 1.58, "density_g_per_cm3": 8.63, "volume_Å3_per_atom": 22.49, "magnetic_order": "none", "formation_energy_with_spin_orbit_eV_per_atom": -0.707, "band_gap_with_spin_orbit_eV": 0.0, "states_at_fermi_level_with_spin_orbit_per_eV_per_atom": 0.68, "dimensions_of_bonding": 3, "is_polar": false, "nearest_neighbours_Å": {"Rh–Sn": 2.57, "Ag–Sn": 2.7, "La–Sn": 3.48}, "neighbours": {"La": "8 Sn (4 at 3.48 and 4 at 3.50 Å), 6 Rh (4 at 3.51 and 2 at 3.53 Å) and 2 Ag at 3.53 Å [1 more Sn at 4.11 Å]", "Rh1": "4 Sn at 2.70 Å, 4 Ag at 3.25 Å and 4 La at 3.53 Å", "Rh2": "5 Sn (1 at 2.57 and 4 at 2.65 Å) and 4 La at 3.51 Å", "Ag": "4 Sn at 2.70 Å, 4 Rh at 3.25 Å and 4 La at 3.53 Å", "Sn1 and Sn2": "4 Rh at 2.65 Å, 4 Sn at 3.25 Å and 4 La at 3.50 Å [distorted cuboctahedron]", "Sn3": "3 Rh (1 at 2.57 and 2 at 2.70 Å), 2 Ag at 2.70 Å and 4 La at 3.48 Å [1 more La at 4.11 Å]"}, "lowest_mixture_of_other_formulas": [{"formula": "LaRh2Sn2", "space_group": "P4/nmm", "share_of_atoms": 0.5, "formation_energy_eV_per_atom": -0.813, "structure_is_from": "OQMD"}, {"formula": "LaRhAgSn2", "space_group": "P4/nmm", "share_of_atoms": 0.5, "formation_energy_eV_per_atom": -0.682, "structure_is_by_analogy": true}], "energy_above_that_mixture_meV_per_atom": 39}, "notes_on_the_results": {"notes": ["No lower state came from starting with parallel or opposed spins."]}, "run_times": {"relaxation_and_ground_state": ["The learned potential PET-MAD, first guess at the structure, which DFT may not use (10 atoms): 44 s on 4 vCPUs (AMD EPYC).", "r²SCAN single point, 8 runs: from 13 s (10 atoms, 144 k-points, light settings) to 1.8 min (20 atoms, 72 k-points, spin-polarised, light settings) on 4 vCPUs (AMD EPYC), summing to 5.0 min.", "r²SCAN single point (20 atoms, 72 k-points, spin-polarised, light settings): 26 s on 16 vCPUs (AMD EPYC).", "r²SCAN relaxation (10 atoms, 192 k-points, 5 steps): 14 s on 16 vCPUs (AMD EPYC).", "r²SCAN single point with band energies (10 atoms, 196 k-points, bands at 121 k-points): 18 s on 16 vCPUs (AMD EPYC).", "r²SCAN single point with density of states (10 atoms, 147 k-points, 1,176-point k-mesh for the density of states): 14 s on 16 vCPUs (AMD EPYC).", "r²SCAN+SOC single point with density of states (10 atoms, 147 k-points, 1,176-point k-mesh for the density of states): 54 s on 16 vCPUs (AMD EPYC).", "Together these used 57 vCPU-minutes."]}}